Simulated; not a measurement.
{"formula": "GaN", "space_group": "P6_3mc", "property": "a dopant's or impurity's charge states, levels and formation energy", "of": {"defect": "Nb on Ga's site"}, "series": ["Guests on Ga's site in GaN (P6_3mc)", "Nb on Ga's site in different crystals"], "results": {"r²SCAN": {"method": {"name": "r²SCAN supercell at one k-point, searched from several starting structures in PBEsol, corrected for its size, and set against HSE06's band edges, with the energies of the states that are stable or nearly so from a larger supercell of 140 atoms", "program": "VASP 6.6.1 for the supercells and the alignment of the band edges, and our DFT code for the host's permittivities, gap in HSE06 and competing phases, with our own scripts for the search, the relaxations and the size correction", "known_error": "As it's run here, against 33 measured levels of 4d and 5d metals on a site (21 in Si or Ge), this method was 0.18 eV off on average, or 14% of the gap (35% at worst), and mostly too high, where guessing mid-gap is 26% off. Any that it didn't find in the gap (5) count as at its edge. That passed our mark. The tests of the method as it's run here weren't blind: the calculation, and our rules for which values count, were refined after results on those cases had been seen, though nothing was fitted to them. Formation energies were checked only for 8 interstitial 3d metals in Si, and were 0.43 eV (16%) from measured ones on average, and mostly too low.", "formation_energies": "They are VASP's, all lowered by 0.01 eV, which is our DFT code's difference from it on single points at a charge of +2, each with its own elements. That is because VASP's PAW files here are lighter."}, "values": {"host_band_gap_in_HSE06_eV": 3.21, "stable_charges": [2, 1, 0], "further_charges_may_be_stable": true, "transition_levels": [{"charges": "+2/+1", "above_valence_band_eV": 2.47, "below_conduction_band_eV": 0.75}, {"charges": "+1/0", "above_valence_band_eV": 3.09, "below_conduction_band_eV": 0.12}], "formation_energy_with_fermi_level_at_valence_band_top_eV": {"+2": -2.26, "+1": 0.2, "0": 3.29}, "formation_energy_with_fermi_level_in_mid_gap_eV": 0.95, "growth_for_these_energies": {"favours_the_defect": "most", "chemical_potentials_from_elements_at_0_K_eV": {"Nb": -1.36, "Ga": -0.01}, "in_equilibrium_with": ["solid NbN from the Materials Project"]}, "unpaired_electrons": {"+2": 0, "+1": 1, "0": 2}, "capture_of_a_carrier": {"charge_before": 1, "captures": "hole", "zero_phonon_line_eV": 2.47, "relaxation_energy_eV": 0.63, "mean_phonon_energy_meV": 83, "huang_rhys_factor": 7.7, "classical_barrier_to_nonradiative_capture_eV": 1.32, "emission_peak_if_radiative_eV": 1.83, "emission_width_at_300_K_eV": 0.56}}, "bader_charges": {"method": "Bader's partition of r²SCAN's density in our DFT code, on VASP's structures and spins, in units of e. They are usually much smaller than formal charges.", "by_the_cell's_charge": {"+2": {"guest": 2.41, "atom_that_it_replaces": 1.67, "nearest_neighbours": [{"element": "N", "count": 4, "mean_charge": -1.61, "in_the_perfect_crystal": -1.67}]}, "+1": {"guest": 2.1, "atom_that_it_replaces": 1.67, "nearest_neighbours": [{"element": "N", "count": 4, "mean_charge": -1.64, "in_the_perfect_crystal": -1.67}]}, "0": {"guest": 1.74, "atom_that_it_replaces": 1.67, "nearest_neighbours": [{"element": "N", "count": 4, "mean_charge": -1.67, "in_the_perfect_crystal": -1.67}]}}}, "second_code": {"method": "Our DFT code repeated the stable states in r²SCAN as single points on VASP's structures and spins, with its own PAW files and its own energies of the elements. It then searched each for a lower electronic state, with the spin free and the atoms held. The structures, the band edges, any change in a larger supercell and any hydrogen-like estimate are taken from the first calculation, so those aren't checked.", "levels_above_valence_band": {"(+2/+1)": {"VASP_eV": 2.47, "dft_eV": 2.48, "difference_as_percent_of_the_gap": 0.3}, "(+1/0)": {"VASP_eV": 3.09, "dft_eV": 3.08, "difference_as_percent_of_the_gap": -0.2}}, "formation_energy_from_the_elements_in_mid_gap": {"VASP_eV": -0.4, "dft_eV": -0.41, "difference_as_percent": -2.8}, "search_by_charge": {"+2": "It found no state more than 0.05 eV lower.", "+1": "It found no state more than 0.05 eV lower.", "0": "It found no state more than 0.05 eV lower."}}, "g0w0": {"method": "Our DFT code ran G₀W₀ from r²SCAN, without spin–orbit coupling, on the host's own cell, with a k-mesh of 5×5×3, and on the defect's closed shells, with the supercell's 72 sites and one k-point. A closed shell's quasiparticle gives the level with the atoms held, and our own code corrects that for the cell's size, taking its charge as a point. VASP's energy of the relaxation that follows is added where an electron leaves, and subtracted where one arrives. A level that takes several electrons at once is the mean of its steps. These levels weren't converged in the cell's size or checked against measurements, and a d or f level can depend strongly on the functional from which G₀W₀ starts.", "host's_gap_eV": 3.54, "levels": {"(+2/+1)": {"r²SCAN's_level_as_percent_of_HSE06's_gap": 77, "G₀W₀'s_level_above_its_valence_band_eV": 2.54, "as_percent_of_its_gap": 72, "steps": [{"from_charge": 2, "to_charge": 1, "G₀W₀'s_level_with_the_atoms_held_eV": 2.97, "r²SCAN's_relaxation_energy_eV": 0.51, "change_in_a_larger_supercell_eV": 0.08}]}}}}, "HSE06": {"method": {"name": "HSE06 supercell at one k-point, with the atoms relaxed from where r²SCAN left them after a search in PBEsol, and corrected for its size, with r²SCAN's changes of energy in a larger supercell of 140 atoms", "program": "Our DFT code, after the semilocal runs in VASP 6.6.1, with our own scripts for the search, the relaxations and the size correction", "known_error": "As it's run here, against 33 measured levels of 4d and 5d metals on a site (21 in Si or Ge), this method was 0.12 eV off on average, or 10% of the gap (32% at worst), and mostly too high, where guessing mid-gap is 26% off. Any that it didn't find in the gap (6) count as at its edge. That passed our mark. The tests of the method as it's run here weren't blind: the calculation, and our rules for which values count, were refined after results on those cases had been seen, though nothing was fitted to them."}, "values": {"host_band_gap_eV": 3.21, "stable_charges": [2, 1, 0], "further_charges_may_be_stable": true, "transition_levels": [{"charges": "+2/+1", "above_valence_band_eV": 2.37, "below_conduction_band_eV": 0.84}, {"charges": "+1/0", "above_valence_band_eV": 3.05, "below_conduction_band_eV": 0.17}], "capture_of_a_carrier": {"charge_before": 1, "captures": "hole", "zero_phonon_line_eV": 2.37, "relaxation_energy_eV": 0.65, "mean_phonon_energy_meV": 83, "huang_rhys_factor": 7.8, "classical_barrier_to_nonradiative_capture_eV": 1.15, "emission_peak_if_radiative_eV": 1.72, "emission_width_at_300_K_eV": 0.57}}}, "DD-RSH-CAM": {"method": {"name": "DD-RSH-CAM supercell at one k-point, with the atoms relaxed from where r²SCAN left them after a search in PBEsol, and corrected for its size, with r²SCAN's changes of energy in a larger supercell of 140 atoms", "program": "Our DFT code, after the semilocal runs in VASP 6.6.1, with our own scripts for the search, the relaxations and the size correction", "known_error": "As it's run here, against 31 measured levels of 4d and 5d metals on a site (21 in Si or Ge), this method was 0.17 eV off on average, or 13% of the gap (32% at worst), and mostly too high, where guessing mid-gap is 25% off. Any that it didn't find in the gap (6) count as at its edge. That passed our mark. It gave no value for 2 more. The tests of the method as it's run here weren't blind: the calculation, and our rules for which values count, were refined after results on those cases had been seen, though nothing was fitted to them."}, "values": {"host_band_gap_eV": 3.63, "stable_charges": [2, 1, 0], "further_charges_may_be_stable": true, "transition_levels": [{"charges": "+2/+1", "above_valence_band_eV": 2.74, "below_conduction_band_eV": 0.89}, {"charges": "+1/0", "above_valence_band_eV": 3.4, "below_conduction_band_eV": 0.24}], "capture_of_a_carrier": {"charge_before": 1, "captures": "hole", "zero_phonon_line_eV": 2.74, "relaxation_energy_eV": 0.68, "mean_phonon_energy_meV": 85, "huang_rhys_factor": 8.0, "classical_barrier_to_nonradiative_capture_eV": 1.58, "emission_peak_if_radiative_eV": 2.07, "emission_width_at_300_K_eV": 0.59}}}}, "agreement": "The functionals r²SCAN, HSE06 and DD-RSH-CAM agree that this defect can turn positive (a donor level), and that it is stable at a charge of +2, +1 and 0. A level counts here however deep it is, and needn't dope the crystal. Further charges may be stable in each. Of the levels that can be compared, (+2/+1) differs most: r²SCAN, HSE06 and DD-RSH-CAM put it 77%, 74% and 75% of the way up their gaps, and differ by 3% of the gap. These results aren't independent: the hybrids start from r²SCAN's structures and spins, or from each other's, and try no other charge, and r²SCAN takes HSE06's band edges.", "formation_energy_from_the_elements_in_mid_gap": {"about": "The guest comes from its element at 0 K, and any atom that it replaces returns to its own, so no compound limits their chemical potentials. The Fermi level is in the middle of HSE06's gap, and each method has its own lowest charge there. The elements have r²SCAN's structures and magnetic orders in each method, but for weak moments and moves worth under 0.05 eV, and any change that r²SCAN found in a larger supercell is added in each. Unless it's noted otherwise, the r²SCAN and rev-vdW-DF2 values are VASP's, shifted by our DFT code's difference from it on single points in r²SCAN. The HSE06 value comes from the same code and supercells as its levels, with no dispersion forces. The rev-vdW-DF2 value comes from single points in VASP on r²SCAN's structures and spins, at each charge within 0.5 eV of the lowest in r²SCAN. HSE06's and rev-vdW-DF2's formation energies haven't been checked against measurements. HSE06's value rests on elemental Nb, and a hybrid is poorly suited to a metal with partly filled d bands.", "r²SCAN": {"program": "VASP, shifted towards our DFT code", "charge": 2, "energy_eV": -0.41}, "HSE06": {"program": "our DFT code", "charge": 2, "energy_eV": -0.36, "by_charge_with_fermi_level_at_valence_band_top_eV": {"+2": -3.57, "+1": -1.2, "0": 1.84}}, "rev-vdW-DF2": {"program": "VASP, shifted towards our DFT code", "charge": 2, "energy_eV": -0.18}, "agreement": {"on_the_sign": "they agree", "spread_eV": 0.23, "spread_as_percent_of_the_mean_size": 73}}, "explaining_quantities": {"about": "These are for the first supercell, and the charges that came out stable, except those whose energy is only an estimate. Each functional relaxes from the last one's structure, and stops once it's predicted to gain under 8 meV more (16 in r²SCAN, after its first step), so distances may be a few hundredths of an Å off its own minimum, or still the last one's. One k-point can split bonds that should be equal, by as much as 6% for a soft centre in a narrow gap, and so a splitting of that size doesn't show a real distortion. A guest's move off its site may be false too. Orbitals are Kohn–Sham ones at the supercell's one k-point, which misses the band edges, and count from that functional's own valence-band top with no correction for the cell's charge, so they aren't transition levels. The nearest atoms needn't all be bonded.", "host_band_edges_on_r²SCAN's_structure_with_the_mean_potentials_aligned": {"r²SCAN": {"valence_band_top_eV": 0.0, "conduction_band_bottom_eV": 2.33}, "HSE06": {"valence_band_top_eV": -0.56, "conduction_band_bottom_eV": 2.65}}, "host_static_permittivity_in_r²SCAN_principal_values": [9.6, 9.6, 10.6], "r²SCAN": {"moments_and_shares": "within VASP's atomic spheres", "nearest_atoms_of_the_replaced_atom_Å": {"N": [1.95, 1.95, 1.95, 1.95]}, "by_charge": {"+2": {"nearest_atoms_Å": {"N": [1.96, 1.96, 1.96, 1.96]}, "guest_off_its_site_Å": 0.04, "largest_move_of_a_host_atom_Å": 0.08, "the_cell's_moment_μB": 0, "highest_filled_orbital": {"eV": -0.27, "percent_on_the_guest": 0}, "lowest_empty_orbital": {"eV": 2.5, "percent_on_the_guest": 71}}, "+1": {"nearest_atoms_Å": {"N": [1.99, 2.02, 2.03, 2.06]}, "guest_off_its_site_Å": 0.11, "largest_move_of_a_host_atom_Å": 0.12, "the_cell's_moment_μB": 1, "moment_on_the_guest_μB": 0.72, "highest_filled_orbital": {"eV": 2.18, "percent_on_the_guest": 73}, "lowest_empty_orbital": {"eV": 2.83, "percent_on_the_guest": 73}}, "0": {"nearest_atoms_Å": {"N": [2.07, 2.07, 2.07, 2.16]}, "guest_off_its_site_Å": 0.18, "largest_move_of_a_host_atom_Å": 0.17, "the_cell's_moment_μB": 2, "moment_on_the_guest_μB": 1.39, "highest_filled_orbital": {"eV": 2.68, "percent_on_the_guest": 75}, "lowest_empty_orbital": {"eV": 3.34, "percent_on_the_guest": 2}}}}, "HSE06": {"moments_and_shares": "Hirshfeld's and Voronoi's, in our DFT code", "nearest_atoms_of_the_replaced_atom_Å": {"N": [1.95, 1.95, 1.95, 1.95]}, "by_charge": {"+2": {"nearest_atoms_Å": {"N": [1.94, 1.94, 1.94, 1.94]}, "guest_off_its_site_Å": 0.04, "largest_move_of_a_host_atom_Å": 0.08, "the_cell's_moment_μB": 0, "highest_filled_orbital": {"eV": -0.31, "percent_on_the_guest": 0}, "lowest_empty_orbital": {"eV": 3.5, "percent_on_the_guest": 54}}, "+1": {"nearest_atoms_Å": {"N": [1.97, 2.0, 2.01, 2.05]}, "guest_off_its_site_Å": 0.11, "largest_move_of_a_host_atom_Å": 0.1, "the_cell's_moment_μB": 1, "moment_on_the_guest_μB": 0.73, "highest_filled_orbital": {"eV": 2.15, "percent_on_the_guest": 59}, "lowest_empty_orbital": {"eV": 3.91, "percent_on_the_guest": 56}}, "0": {"nearest_atoms_Å": {"N": [2.04, 2.05, 2.05, 2.16]}, "guest_off_its_site_Å": 0.17, "largest_move_of_a_host_atom_Å": 0.15, "the_cell's_moment_μB": 2, "moment_on_the_guest_μB": 1.45, "highest_filled_orbital": {"eV": 2.74, "percent_on_the_guest": 62}, "lowest_empty_orbital": {"eV": 4.24, "percent_on_the_guest": 2}}}}, "DD-RSH-CAM": {"moments_and_shares": "Hirshfeld's and Voronoi's, in our DFT code", "nearest_atoms_of_the_replaced_atom_Å": {"N": [1.95, 1.95, 1.95, 1.95]}, "by_charge": {"+2": {"nearest_atoms_Å": {"N": [1.93, 1.93, 1.93, 1.94]}, "guest_off_its_site_Å": 0.04, "largest_move_of_a_host_atom_Å": 0.08, "the_cell's_moment_μB": 0, "highest_filled_orbital": {"eV": -0.33, "percent_on_the_guest": 0}, "lowest_empty_orbital": {"eV": 4.23, "percent_on_the_guest": 52}}, "+1": {"nearest_atoms_Å": {"N": [1.96, 2.0, 2.01, 2.04]}, "guest_off_its_site_Å": 0.1, "largest_move_of_a_host_atom_Å": 0.1, "the_cell's_moment_μB": 1, "moment_on_the_guest_μB": 0.74, "highest_filled_orbital": {"eV": 2.14, "percent_on_the_guest": 58}, "lowest_empty_orbital": {"eV": 4.6, "percent_on_the_guest": 48}}, "0": {"nearest_atoms_Å": {"N": [2.03, 2.05, 2.05, 2.15]}, "guest_off_its_site_Å": 0.16, "largest_move_of_a_host_atom_Å": 0.15, "the_cell's_moment_μB": 2, "moment_on_the_guest_μB": 1.47, "highest_filled_orbital": {"eV": 2.73, "percent_on_the_guest": 61}, "lowest_empty_orbital": {"eV": 4.77, "percent_on_the_guest": 2}}}}}, "structure": {"host": {"relaxed_in": "r²SCAN", "relaxed_by": "our DFT code", "cell": {"a": 3.184, "c": 5.184}, "sites": [["Ga", "2b", "1/3", "2/3", 0], ["N", "2b", "1/3", "2/3", 0.3768]], "starting_structure": "a calculated one from the Materials Project"}, "defect_in_r²SCAN": {"supercell_vectors_Å": [[9.552, 0.0, 0.0], [4.776, 8.272, 0.0], [0.0, 0.0, 10.369]], "the_16_nearest_atoms_from_the_guest_by_charge_Å": {"+2": [["N", 1.62, -0.91, -0.61], ["N", 0.02, 1.86, -0.61], ["N", 0.0, 0.0, 1.96], ["N", -1.61, -0.93, -0.61], ["N", 0.0, 0.0, -3.17], ["Ga", 0.0, 1.87, -2.63], ["Ga", 1.62, -0.93, -2.63], ["Ga", -1.62, -0.93, -2.63], ["Ga", -1.6, -2.81, 0.06], ["Ga", -3.24, 0.03, 0.06], ["Ga", 1.61, -2.81, 0.05], ["Ga", -1.63, 2.8, 0.05], ["Ga", 3.25, 0.03, 0.06], ["Ga", 1.65, 2.8, 0.06], ["Ga", 1.64, -0.94, 2.66], ["Ga", 0.0, 1.9, 2.66]], "+1": [["N", -1.66, -0.94, -0.55], ["N", 1.72, -0.89, -0.57], ["N", 0.07, 1.94, -0.58], ["N", 0.02, 0.02, 2.06], ["N", 0.03, 0.03, -3.08], ["Ga", -1.59, -0.91, -2.54], ["Ga", 1.66, -0.9, -2.54], ["Ga", 0.04, 1.91, -2.55], ["Ga", -1.57, -2.78, 0.12], ["Ga", -3.21, 0.05, 0.12], ["Ga", 1.65, -2.75, 0.11], ["Ga", -1.57, 2.82, 0.11], ["Ga", 3.27, 0.05, 0.12], ["Ga", 1.67, 2.82, 0.12], ["Ga", -1.59, -0.91, 2.72], ["Ga", 1.64, -0.91, 2.71]], "0": [["N", -1.73, -1.0, -0.51], ["N", 1.74, -1.0, -0.51], ["N", 0.01, 2.0, -0.52], ["N", 0.0, -0.01, 2.16], ["N", 0.0, -0.01, -3.0], ["Ga", 1.63, -0.94, -2.44], ["Ga", 0.0, 1.88, -2.45], ["Ga", -1.63, -0.95, -2.45], ["Ga", 1.62, 2.78, 0.19], ["Ga", -3.22, -0.01, 0.19], ["Ga", -1.61, -2.79, 0.19], ["Ga", -1.61, 2.79, 0.19], ["Ga", 3.22, 0.0, 0.19], ["Ga", 1.62, -2.79, 0.19], ["Ga", 0.0, 1.82, 2.77], ["Ga", 1.59, -0.92, 2.78]]}}}, "notes": {"on all the methods": ["Charges from +2 to 0 were calculated, in a supercell of 72 atoms whose images lie 9.6 Å apart. There, at one mean-value k-point, away from Γ, VASP relaxed 23 defect structures with PBEsol, and then, with r²SCAN, the best at each charge that the defect held. A relaxation stops, often at its first step in the second functional, once it is predicted to gain under 4 meV more in the first or 8 meV in the second (16 after its first step), and that gain is counted. One that runs out of steps may have up to 50 meV left. The size correction (after Kumagai and Oba) uses a static permittivity of 9.6 to 10.6 by axis. Of the structures in PBEsol, 12 began from random distortions, at charges of +2, +1 and 0. Where PBEsol left other forms near the best there, the lowest few were relaxed in r²SCAN too. That stage found no clearly lower state that is counted.", "Only the nearest neighbours are listed, so longer bonds may be left out.", "Every value leaves out spin–orbit coupling, which in r²SCAN hardly changes the host's gap.", "The host was relaxed with its symmetry kept. On a coarser k-mesh that both codes took, VASP's gap with the supercell's PAW files differs from our DFT code's in HSE06 by −0.009 eV (−0.3%), and in DD-RSH-CAM by −0.003 eV (−0.1%).", "DD-RSH-CAM's share of exact exchange comes from the electronic permittivity in r²SCAN, and wasn't made self-consistent. Fitted to the screening in the random-phase approximation on r²SCAN's bands, its inverse range is 1.44 Å⁻¹.", "The search can still miss a lower structure. In 91 settled defects of a random sample, twelve further random starting structures at each charge that they held lowered the least energy at some Fermi level by over 0.1 eV in 11, in r²SCAN's first supercell. The median of those falls was 0.4 eV (17% of the gap), and the largest 1.9 eV. Counting unstable charges too, 27 of 424 states fell by over 0.1 eV. This record's values include no such further random structures.", "To scale any error here, 0.1 eV is 3.1% of this crystal's gap in HSE06. The tests and other runs of ours that the methods' notes cite mostly used earlier builds of the programs."], "on r²SCAN": ["Aligned by the mean electrostatic potential, HSE06's valence-band top lies 0.56 eV below r²SCAN's, and its conduction-band bottom 0.32 eV above r²SCAN's, whose gap is 2.33 eV with the supercell's settings. Unless it is said below, a deep level stays put while those edges move, so its depth changes by that edge's shift.", "With r²SCAN, VASP also relaxed the states that are stable or nearly so in a larger supercell, of 140 atoms whose images lie 12.2 Å apart, and corrected them likewise. That changed their energies by +0.03 eV at +2, +0.11 eV at +1 and +0.04 eV at 0. The results include those changes, while the structures and the relaxation that follows a capture are the first cell's. Any other charge takes the change of the nearest one that was repeated. Counting from the valence-band top, the first cell alone gave (+2/+1) at 2.39 eV; (+1/0) at 3.16 eV.", "At a charge of +2, it has 4 N at 1.96 Å, where Ga had 4 N at 1.95 Å. At a charge of +1, with one unpaired electron and 85% of the atoms' spin on one Nb, it has 4 N at 1.99 to 2.06 Å, where Ga had 4 N at 1.95 Å. At a charge of 0, with two unpaired electrons and 87% of the atoms' spin on one Nb, it has 4 N at 2.07 to 2.16 Å, where Ga had 4 N at 1.95 Å.", "At a charge of +1 the defect can capture a hole from the valence-band top, which frees 2.47 eV. The atoms then move, by 1.2 amu^½ Å in mass-weighted distance, and give 0.63 eV to phonons, so the emission peaks at 1.83 eV. Of that relaxation, 0.17 eV is the correction for the cell's size, mostly for the ions' polarisation beyond it. The motion and its forces are only those within the cell. By the forces that set off that motion, the phonons' mean energy is 83 meV, and so the Huang–Rhys factor is 7.7. That makes the band 0.54 eV wide at half its height in the cold, and 0.56 eV at 300 K. The two states' parabolas cross 1.3 eV up, which is the classical barrier to capture without light. Any error in HSE06's gap passes into these energies. Stiff modes rule the phonons' mean energy, so the Huang–Rhys factor is a lower bound. This isn't the light of a transition within Nb's own d or f shells, which wasn't calculated. In our tests of an earlier version of this method in GaN, emission peaks were 0.15 to 0.9 eV too low, or 4 to 26% of its gap.", "Where Nb has a partly filled d or f shell, its levels are less sure, since r²SCAN misplaces such a shell. No run was made at a negative charge, since the search stops where PBEsol shows no level of the defect's own for more electrons, so such a state isn't ruled out.", "N₂ is taken as no richer than at 1000 K and 1 bar, and all else is at 0 K. With the Fermi level less than 1.13 eV above the valence-band top its energy is below zero, so it would form until it had pushed the Fermi level back.", "HSE06 often makes so wide a gap too narrow, by a few tenths of an eV or, in the widest, by over 2 eV, so levels may lie further from one edge or both than is given, and one just inside the true gap may be missed. The edges' error also passes into the formation energies of charged states, and of those with a shallow or localised carrier.", "The chemical potentials rest on energies at 0 K in r²SCAN, by our DFT code, of the elements, the host and any competing phases, each relaxed within its symmetry and searched for lower magnetic states in small cells. Those phases were picked from lists of known and predicted crystals by earlier calculations and learned potentials' estimates, so one may have been missed. Unmeasured cells that seem to be only the host with a little of the guest weren't counted.", "The formation energy depends only on the difference between the two chemical potentials, and other pairs may give the same."], "on HSE06": ["Our DFT code then relaxed the perfect cell and three of the defect's structures in HSE06, on the same lattice. The perfect cell's atoms hardly moved. The valence-band top and the gap of 3.21 eV are HSE06's by our DFT code for the crystal's own cell, whose atoms were relaxed likewise, but on a k-mesh and with its symmetry kept. That hardly changed the gap.", "At each structure's end our DFT code searched for a lower electronic state, with the net spin free. The atoms were held in that search, so it can miss a state that is lower only once they have moved. For the states that count it found none more than 0.03 eV lower.", "With r²SCAN, VASP also relaxed the states that are stable or nearly so in a larger supercell, of 140 atoms whose images lie 12.2 Å apart, and corrected them likewise. That changed their energies by +0.03 eV at +2, +0.11 eV at +1 and +0.04 eV at 0. HSE06 wasn't run in that cell, and its energies at those charges are given the same changes. Any other charge takes the change of the nearest one that was repeated.", "As the Fermi level rises through the gap, the defect's charge goes from +2 to +1, then 0. (+2/+1) lies 2.37 eV above the valence-band top and 0.84 eV below the conduction-band bottom. (+1/0) lies 3.05 eV above the valence-band top and 0.17 eV below the conduction-band bottom. No negative state was found to be stable in the gap.", "Counting from the valence-band top, the study from r²SCAN's energies, in the same gap, has (+2/+1) at 2.47 eV; (+1/0) at 3.09 eV.", "At a charge of +2, it has 4 N at 1.94 Å, where Ga had 4 N at 1.95 Å. At a charge of +1, with one unpaired electron and 73% of the atoms' spin on one Nb, it has 4 N at 1.97 to 2.05 Å, where Ga had 4 N at 1.95 Å. At a charge of 0, with two unpaired electrons and 73% of the atoms' spin on one Nb, it has 4 N at 2.04 to 2.16 Å, where Ga had 4 N at 1.95 Å.", "The defect's own relaxation in HSE06 gained 0.02 eV at +2, 0.02 eV at +1 and 0.01 eV at 0.", "At a charge of +1 the defect can capture a hole from the valence-band top, which frees 2.37 eV. The atoms then move, by 1.3 amu^½ Å in mass-weighted distance, and give 0.65 eV to phonons, so the emission peaks at 1.72 eV. Of that relaxation, 0.18 eV is the correction for the cell's size, mostly for the ions' polarisation beyond it. The motion and its forces are only those within the cell. By the forces that set off that motion, the phonons' mean energy is 83 meV, and so the Huang–Rhys factor is 7.8. That makes the band 0.55 eV wide at half its height in the cold, and 0.57 eV at 300 K. The two states' parabolas cross 1.2 eV up, which is the classical barrier to capture without light. Any error in HSE06's gap passes into these energies. Stiff modes rule the phonons' mean energy, so the Huang–Rhys factor is a lower bound. This isn't the light of a transition within Nb's own d or f shells, which wasn't calculated. This hybrid's light, as it's calculated here, wasn't checked against measurement.", "Where Nb has a partly filled d or f shell, its levels are less sure, since its starting structures and spins come from semilocal functionals, and a hybrid too can misplace such a shell. No run was made at a negative charge, since the search stops where PBEsol shows no level of the defect's own for more electrons, so such a state isn't ruled out.", "HSE06 often makes so wide a gap too narrow, by a few tenths of an eV or, in the widest, by over 2 eV, so levels may lie further from one edge or both than is given, and one just inside the true gap may be missed."], "on DD-RSH-CAM": ["Our DFT code then relaxed the perfect cell and three of the defect's structures in DD-RSH-CAM, on the same lattice. The perfect cell's atoms hardly moved. The valence-band top and the gap of 3.63 eV are DD-RSH-CAM's by our DFT code for the crystal's own cell, whose atoms were relaxed likewise, but on a k-mesh and with its symmetry kept. That hardly changed the gap. DD-RSH-CAM's share of exact exchange falls from 100% at short range to 18% at long range, which is the inverse of the crystal's electronic permittivity, and is half way between at 0.3 Å.", "At each structure's end our DFT code searched for a lower electronic state, with the net spin free. The atoms were held in that search, so it can miss a state that is lower only once they have moved. For the states that count it found none more than 0.03 eV lower.", "With r²SCAN, VASP also relaxed the states that are stable or nearly so in a larger supercell, of 140 atoms whose images lie 12.2 Å apart, and corrected them likewise. That changed their energies by +0.03 eV at +2, +0.11 eV at +1 and +0.04 eV at 0. DD-RSH-CAM wasn't run in that cell, and its energies at those charges are given the same changes. Any other charge takes the change of the nearest one that was repeated.", "As the Fermi level rises through the gap, the defect's charge goes from +2 to +1, then 0. (+2/+1) lies 2.74 eV above the valence-band top and 0.89 eV below the conduction-band bottom. (+1/0) lies 3.40 eV above the valence-band top and 0.24 eV below the conduction-band bottom. No negative state was found to be stable in the gap.", "Counting from the valence-band top, the study from r²SCAN's energies, in HSE06's gap of 3.2 eV, has (+2/+1) at 2.47 eV; (+1/0) at 3.09 eV. That puts (+2/+1) 0.75 eV and (+1/0) 0.12 eV below HSE06's conduction-band bottom.", "At a charge of +2, it has 4 N at 1.93 Å, where Ga had 4 N at 1.95 Å. At a charge of +1, with one unpaired electron and 74% of the atoms' spin on one Nb, it has 4 N at 1.96 to 2.04 Å, where Ga had 4 N at 1.95 Å. At a charge of 0, with two unpaired electrons and 74% of the atoms' spin on one Nb, it has 4 N at 2.03 to 2.15 Å, where Ga had 4 N at 1.95 Å.", "The defect's own relaxation in DD-RSH-CAM gained 0.04 eV at +2, 0.03 eV at +1 and 0.02 eV at 0.", "At a charge of +1 the defect can capture a hole from the valence-band top, which frees 2.74 eV. The atoms then move, by 1.3 amu^½ Å in mass-weighted distance, and give 0.68 eV to phonons, so the emission peaks at 2.07 eV. Of that relaxation, 0.19 eV is the correction for the cell's size, mostly for the ions' polarisation beyond it. The motion and its forces are only those within the cell. By the forces that set off that motion, the phonons' mean energy is 85 meV, and so the Huang–Rhys factor is 8.0. That makes the band 0.56 eV wide at half its height in the cold, and 0.59 eV at 300 K. The two states' parabolas cross 1.6 eV up, which is the classical barrier to capture without light. Any error in DD-RSH-CAM's gap passes into these energies. Stiff modes rule the phonons' mean energy, so the Huang–Rhys factor is a lower bound. This isn't the light of a transition within Nb's own d or f shells, which wasn't calculated. This hybrid's light, as it's calculated here, wasn't checked against measurement.", "Where Nb has a partly filled d or f shell, its levels are less sure, since its starting structures and spins come from semilocal functionals, and a hybrid too can misplace such a shell. No run was made at a negative charge, since the search stops where PBEsol shows no level of the defect's own for more electrons, so such a state isn't ruled out."]}, "run_times": ["HSE06 single point, with a search for lower states, in our DFT code (72 atoms): 183 s on 8 vCPUs (AMD EPYC).", "HSE06 relaxation, with a search for lower states, in our DFT code (72 atoms): 93 s on 8 vCPUs (AMD EPYC).", "HSE06 band edges of the host in our DFT code (4 atoms): 6 s on 16 vCPUs (AMD EPYC).", "HSE06 relaxation of the host's own cell in our DFT code (4 atoms): 14 s on 8 vCPUs (Intel Xeon).", "HSE06 band edges of the host in our DFT code (4 atoms): 13 s on 8 vCPUs (AMD EPYC).", "HSE06 relaxation, with a search for lower states, in our DFT code, 3 runs (72 atoms): 16 to 34 s each on one H200.", "DD-RSH-CAM single point, with a search for lower states, in our DFT code (72 atoms): 326 s on 8 vCPUs (AMD EPYC).", "DD-RSH-CAM relaxation, with a search for lower states, in our DFT code (72 atoms): 157 s on 8 vCPUs (AMD EPYC).", "DD-RSH-CAM band edges of the host in our DFT code (4 atoms): 7 s on 16 vCPUs (AMD EPYC).", "DD-RSH-CAM relaxation of the host's own cell in our DFT code (4 atoms): 15 s on 8 vCPUs (AMD EPYC).", "DD-RSH-CAM band edges of the host in our DFT code (4 atoms): 21 s on 8 vCPUs (Intel Xeon).", "DD-RSH-CAM relaxation, with a search for lower states, in our DFT code, 3 runs (72 atoms): 30 to 47 s each on one H200.", "HSE06 single point, with a search for lower states, in our DFT code (72 atoms): 9 s on one H200.", "DD-RSH-CAM single point, with a search for lower states, in our DFT code (72 atoms): 19 s on one H200.", "HSE06 single point of a reference in our DFT code, 2 runs (1 to 4 atoms): 21 to 38 s each on 8 vCPUs (AMD EPYC).", "r²SCAN single point, with a search for lower states, in our DFT code, 4 runs (72 atoms): 33 to 76 s each on 8 vCPUs (AMD EPYC).", "r²SCAN single point of a reference in our DFT code, 2 runs (1 to 4 atoms): 4 to 9 s each on 8 vCPUs (AMD EPYC, Intel Xeon).", "G₀W₀ of the host in our DFT code (4 atoms): 4 s on 32 vCPUs (AMD EPYC).", "G₀W₀ of a doped supercell in our DFT code (72 atoms): 54 s on 16 vCPUs (Intel Xeon)."]}